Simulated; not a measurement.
{"formula": "Cu2ZrIn", "space_group": "Fm-3m", "property": "surface energy and work function", "of": {"face": "(1 0 0)", "termination": "half a plane of Cu, with ZrIn at 1.60 Å beneath it as cut"}, "method": {"name": "r²SCAN on a slab", "program": "dft", "known_error": "In our r²SCAN tests, work functions were 0.2 eV too low on average and up to 0.7 (37 faces of 16 crystals), and five elements' mean surface energies within 21% of measurement; compounds' are untested."}, "notes": ["The surface stress is rough: in our test on one face of a metal, it went from 0.8 to 1.9 N/m with the mesh and the thickness.", "The cut leaves half of one plane on each side, and a face that ends in a whole plane can have very different values.", "The cut breaks 19.6 Cu–Cu (3.19 Å), 19.6 Cu–In (2.77 Å), 19.6 Cu–Zr (2.77 Å) and 9.8 Zr–In (3.19 Å) bonds per nm², for the two new faces together.", "The slab is bare and stoichiometric. A learned potential (PET-OMat) chose its cut and starting positions, from which r²SCAN relaxed it. A reconstruction may have been missed, and no other thickness was tried."], "values": {"surface_energy_J_per_m2": 1.75, "work_function_eV": 4.35, "tensile_surface_stress_averaged_over_directions_N_per_m": 1.7, "outer_atoms_move_out_from_slab_middle_A": {"Cu": -0.22}}, "structure": {"cell": {"a": 6.386}, "sites": [["Cu", "8c", 0.25, 0.25, 0.25], ["Zr", "4a", 0, 0, 0], ["In", "4b", 0.5, 0.5, 0.5]], "relaxed_in": "r²SCAN", "starting_structure": "a measured one from the Crystallography Open Database", "slab": {"atoms": 40, "thickness_A": 16.0, "surface_cell": {"a": 4.52, "b": 9.03, "gamma": 90.0}}}, "ground_state": {"method": "r²SCAN", "program": "dft", "energy_above_hull_meV_per_atom": 0, "magnetic_order": "none"}, "notes_on_the_results": {"notes": ["Another cut of this face gives 1.74 J/m², as the mean of its two sides."]}, "run_times": {"this_property": ["The learned potential PET-OMat, first guess at the structure, which DFT may not use (4 atoms): 9 s on 4 vCPUs (Intel Xeon).", "The learned potential PET-OMat, screening and relaxations of candidate slabs, 3 runs (at most 112 atoms): from 28 s (1 face) to 74 s (8 faces) on 16 vCPUs (AMD EPYC), summing to 2.2 min.", "r²SCAN relaxation in a fixed cell, 6 runs (cell with vacuum): from 18 s (16 atoms, 64 k-points, 4 steps) to 73 s (40 atoms, 32 k-points, 5 steps) on 16 vCPUs (AMD EPYC), summing to 3.3 min.", "r²SCAN single point, 4 runs (cell with vacuum): from 21 s (20 atoms, 144 k-points) to 64 s (40 atoms, 72 k-points) on 16 vCPUs (AMD EPYC), summing to 2.8 min.", "r²SCAN single point, 7 runs: from 31 s (4 atoms, 2,592 k-points) to 1.8 min (8 atoms, 1,512 k-points) on 4 vCPUs (AMD EPYC), summing to 7.0 min.", "Together these used 2.7 vCPU-hours.", "These runs were for 6 cuts of its faces together."]}}